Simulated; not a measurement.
{"formula": "K2NiCl4", "space_group": "I4/mmm", "property": "band gap and magnetic moments under pressure", "method": {"name": "r²SCAN+U+rVV10 (U = 2.4 eV on Ni), from cells of slightly less and more volume with the shape and atoms relaxed, at 0 K", "program": "dft", "known_error": "In our tests of r²SCAN on nine mostly stiff crystals without moments, the gap's dE/d ln V was on average 1.0 eV from the measured one and its dE/dP 7 meV per GPa, though a soft crystal's error per GPa can be many times that, and those tests say nothing of a magnet's slopes."}, "notes": ["The remaining notes are on the crystal's structure and ground state.", "In our tests on five chlorides and bromides, the gap in r²SCAN with a U was up to 1.5 eV too narrow.", "r²SCAN+U+rVV10 can choose the wrong magnetic order, or give one to a crystal that really has none."], "caution": "Some of these results are doubtful; see the notes after them.", "values": {"gap_slope_with_pressure_meV_per_GPa": -0.8, "gap_slope_with_log_volume_eV": 0.02, "least_direct_gap_slope_with_log_volume_eV": -0.86, "log_moment_slope_with_log_volume": 0.04, "hydrostatic_bulk_modulus_GPa": 30.1}, "structure": {"cell": {"a": 4.786, "c": 15.283}, "sites": [["K", "4e", 0, 0, 0.3591], ["Ni", "2a", 0, 0, 0], ["Cl", "4c", 0, 0.5, 0], ["Cl", "4e", 0, 0, 0.1577]], "relaxed_in": "r²SCAN+U+rVV10 (U = 2.4 eV on Ni)", "starting_structure": "a calculated one from the Alexandria database"}, "ground_state": {"method": "r²SCAN+U+rVV10", "program": "dft", "energy_above_hull_meV_per_atom": 10, "band_gap_eV": 3.09, "magnetic_order": "antiferromagnetic"}, "notes_on_the_results": {"notes": ["With 2% less and more volume (steps of 0.02 in ln V), and the shape and atoms relaxed, in the same magnetic order, the pressure changes by +0.63 and −0.57 GPa, which is a bulk modulus of 30.1 GPa. Each 1% of volume changes a by 0.34% and c by 0.32%.", "The r²SCAN+U+rVV10 gap changes by −1 meV when squeezed and by 0 meV when stretched, so dE/d ln V is 0.02 eV and dE/dP is −0.8 meV per GPa.", "The least direct gap changes by +17 meV when squeezed and by −18 meV when stretched, so its dE/d ln V is −0.86 eV and its dE/dP is 28.6 meV per GPa.", "The integral of the spin density's size, which is 0.28 μB per atom, changes by −0.08% when squeezed and by +0.07% when stretched, so d ln m/d ln V is 0.04.", "A slope of under 1 eV in the volume is within the method's error, so even its sign is unsure."]}, "run_times": {"this_property": ["r²SCAN+U+rVV10 relaxation in a fixed cell, 6 runs (14 atoms, 120 k-points, spin-polarised): from 13 s (1 step) to 40 s (3 steps) on 16 vCPUs (Intel Xeon), summing to 2.3 min.", "r²SCAN+U+rVV10 single point with band energies, 3 runs (14 atoms, 120 k-points, bands at 54 k-points, spin-polarised): 11 to 18 s each on 16 vCPUs, summing to 45 s.", "Together these used 48 vCPU-minutes."]}}